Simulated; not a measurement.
{"property": "energy of a planar fault", "host": "Cu3Pd", "host_structure": "L1₂", "fault": "antiphase boundary on (0 0 1), with a shift of 1/2[1 1 0]", "series": ["The antiphase boundary on (0 0 1), with a shift of 1/2[1 1 0] in L1₂ crystals", "Planar faults in L1₂ Cu3Pd"], "definition": "The energy is the excess over the perfect crystal, for each unit of the fault's area. A negative energy means that the faulted crystal lies below the perfect one.", "method": "r²SCAN, with plane waves and PAW, in a periodic cell of 28 atoms with no vacuum, and one fault in its 26 Å. The learned potential PET-MAD relaxed 4 shaken starts, and 4 in cells doubled in the plane. r²SCAN relaxed the ideal structure, the potential's lowest and a shake of the best, with the atoms and the cell's third vector free. No atom was added or removed. The plane waves faded out smoothly about a cutoff of 450 eV, with Gaussian smearing of 0.2 eV, and energies are taken to zero width. It was relaxed on 11×11×2 (generalised) k-points, and its energy is on 22×22×4 (generalised). The DFT code's search for lower electronic states ran on each final structure, and included magnetic ones. PBEsol, RPBE and LDA repeated it as single points on r²SCAN's structures, at 360, 360 and 360 eV. The structures were scaled by 0.995 for PBEsol, 1.024 for RPBE and 0.984 for LDA, which brings the pure host to that functional's own volume. There is no spin–orbit coupling, and no vibration or temperature. Neighbours are listed out to 3.17 Å, or to 1.22 times the nearest one's distance if that is more.", "known_errors": "This method missed its check against measurements. On 15 faults in eight ordered metals the median error was 41% (57 mJ/m²), 13 were too high, seven of them twofold or more, and only 52 of 75 pairs were in the right order. Cells half as long again moved 14 faults' energies by 1.2 mJ/m² (0.5%) on average, and at most by 9 (2.5%). A search with about three times the starts changed none of 19 boundaries drawn at random. A metal's expansion is an estimate, corrected by the finer mesh's stress and a guessed stiffness, and can differ by 0.05 Å from its relaxed structure's.", "fault_energy_mJ_per_m2": {"r2SCAN": -42.3, "PBEsol": -39.2, "RPBE": -34.7, "LDA": -43.0}, "agreement": "The methods agree on the sign. They span 8.3, or 21% of their mean size.", "at_the_fault_r2SCAN": {"energy_for_each_cell_of_the_plane_meV": -35.6, "area_of_that_cell_ang2": 13.49, "on_the_coarser_mesh_mJ_per_m2": -43.2, "expansion_along_the_normal_ang": -0.03, "nearest_inequivalent_atoms": [{"element": "Cu", "height_ang": -4.59, "neighbours_ang": "4 Cu at 2.593, 4 Pd at 2.597, 4 Cu at 2.599", "bader_charge_e": 0.12}, {"element": "Pd", "height_ang": -4.58, "neighbours_ang": "8 Cu at 2.595, 4 Cu at 2.599", "bader_charge_e": -0.39}, {"element": "Cu", "height_ang": -2.75, "neighbours_ang": "6 Cu at 2.596, 4 Pd at 2.594, 2 Cu at 2.599", "bader_charge_e": 0.13}, {"element": "Cu", "height_ang": -0.92, "neighbours_ang": "8 Cu at 2.592, 4 Pd at 2.597", "bader_charge_e": 0.13}, {"element": "Pd", "height_ang": -0.91, "neighbours_ang": "4 Cu at 2.588, 8 Cu at 2.596", "bader_charge_e": -0.39}, {"element": "Cu", "height_ang": 0.91, "neighbours_ang": "4 Pd at 2.588, 4 Cu at 2.591, 4 Cu at 2.597", "bader_charge_e": 0.13}, {"element": "Cu", "height_ang": 2.74, "neighbours_ang": "8 Cu at 2.592, 4 Pd at 2.597", "bader_charge_e": 0.13}, {"element": "Pd", "height_ang": 2.74, "neighbours_ang": "4 Cu at 2.588, 8 Cu at 2.596", "bader_charge_e": -0.39}, {"element": "Cu", "height_ang": 4.57, "neighbours_ang": "6 Cu at 2.596, 4 Pd at 2.594, 2 Cu at 2.599", "bader_charge_e": 0.13}]}, "starts_on_the_coarser_mesh_r2SCAN": [{"start": "the ideal structure", "atoms": 28, "energy_mJ_per_m2": -43.3, "sideways_move_from_the_ideal_ang": 0.0, "ended": "as the one given"}, {"start": "the potential's lowest", "atoms": 28, "energy_mJ_per_m2": -43.2, "sideways_move_from_the_ideal_ang": 0.0}, {"start": "a shake of the best", "atoms": 28, "energy_mJ_per_m2": -45.0, "sideways_move_from_the_ideal_ang": 0.0}], "perfect_crystal_r2SCAN": {"space_group": "Pm-3m (221)", "unstrained_cell_to_which_the_indices_refer": {"a_ang": 3.672, "b_ang": 3.672, "c_ang": 3.672, "alpha": 90.0, "beta": 90.0, "gamma": 90.0}, "bulk_modulus_at_fixed_shape_and_sites_GPa": 168, "atoms": [{"element": "Cu", "neighbours_ang": "8 Cu at 2.597, 4 Pd at 2.597", "bader_charge_e": 0.13}, {"element": "Pd", "neighbours_ang": "12 Cu at 2.597", "bader_charge_e": -0.39}]}, "structure_r2SCAN": {"space_group": "I4/mmm (139)", "cell_ang": [[3.672, 0.0, 0.0], [0.0, 3.672, 0.0], [-1.836, -1.836, 25.679]], "atoms_ang": ["Cu 0.000 1.836 0.934", "Cu 1.836 0.000 0.934", "Cu 1.836 1.836 2.769", "Pd 0.000 0.000 2.771", "Cu 0.000 1.836 4.607", "Cu 1.836 0.000 4.607", "Cu 1.836 1.836 6.439", "Pd 0.000 0.000 6.447", "Cu 0.000 1.836 8.278", "Cu 1.836 0.000 8.278", "Cu 1.836 1.836 10.108", "Pd 0.000 0.000 10.112", "Cu 1.836 0.000 11.936", "Cu 0.000 1.836 11.936", "Cu 0.000 0.000 13.765", "Pd 1.836 1.836 13.760", "Cu 1.836 0.000 15.595", "Cu 0.000 1.836 15.595", "Cu 0.000 0.000 17.434", "Pd 1.836 1.836 17.425", "Cu 1.836 0.000 19.265", "Cu 0.000 1.836 19.265", "Cu 0.000 0.000 21.103", "Pd 1.836 1.836 21.101", "Cu 1.836 0.000 22.939", "Cu 0.000 1.836 22.939", "Cu 0.000 0.000 24.776", "Pd 1.836 1.836 24.776"]}, "run_times": ["r²SCAN relaxation of the perfect crystal, in the DFT code (4 atoms): 22 s on 8 vCPUs (AMD EPYC).", "a search of a boundary's structures on the learned potential PET-MAD (28 atoms): 40 s on 16 vCPUs (AMD EPYC).", "r²SCAN relaxation of a fault, with single points of it and of the perfect crystal, in the DFT code (28 atoms): 519 s on 16 vCPUs (AMD EPYC).", "PBEsol search for the perfect crystal's volume, in the DFT code (4 atoms): 15 s on 8 vCPUs (Intel Xeon).", "PBEsol single points on r²SCAN's structures, in the DFT code (28 atoms): 290 s on 16 vCPUs (Intel Xeon 6975P-C).", "RPBE search for the perfect crystal's volume, in the DFT code (4 atoms): 21 s on 8 vCPUs (Intel Xeon).", "RPBE single points on r²SCAN's structures, in the DFT code (28 atoms): 357 s on 16 vCPUs (Intel Xeon 6975P-C).", "LDA search for the perfect crystal's volume, in the DFT code (4 atoms): 13 s on 8 vCPUs (Intel Xeon).", "LDA single points on r²SCAN's structures, in the DFT code (28 atoms): 752 s on 16 vCPUs (Intel Xeon 6975P-C)."]}